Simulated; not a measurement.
{"formula": "Ge2Se3S", "space_group": "Cm", "property": "band gap", "method": {"name": "HSE06, without phonons or spin–orbit coupling, but for the values that name the coupling", "program": "dft", "known_error": "In our tests on 150 semiconductors to which it gave 1 to 4 eV, HSE06 missed the measured gap by 0.3 eV on average, and was up to about 1 eV too narrow in ionic ones."}, "notes": ["HSE06's band edges were sought on its k-mesh, at points where the ground state's bands lie at or near their edges, and where its own levels pointed to a narrower gap. So a place that symmetry doesn't fix is usually taken from those bands, and is only rough.", "Coordinates of k are in the reciprocal axes of the conventional cell."], "structure": {"cell": {"a": 10.996, "b": 6.062, "c": 6.195, "beta": 124.56}, "sites": [["Ge", "4b", 0, 0.2476, 0], ["Se", "2a", 0.1345, 0, 0.355], ["Se", "2a", 0.3658, 0, 0.081], ["Se", "2a", 0.6286, 0, 0.9065], ["S", "2a", 0.8752, 0, 0.6771]], "relaxed_in": "r²SCAN+rVV10", "starting_structure": "a calculated one from the Open Quantum Materials Database"}, "values": {"band_gap_eV": 2.08, "gap_type": "indirect", "valence_top_at": "near k = (0.69, 0, −0.65)", "conduction_bottom_at": "zone-boundary point k = (1, 0, 0)", "least_direct_gap_eV": 2.21, "least_direct_gap_at": "zone-boundary point k = (1, 0, 0)", "band_gap_with_spin_orbit_eV": 2.08}, "ground_state": {"method": "r²SCAN+rVV10", "program": "dft", "energy_above_hull_meV_per_atom": 43, "band_gap_eV": 1.37, "magnetic_order": "none"}, "notes_on_the_results": {"notes": ["Spin–orbit coupling doesn't change the gap in r²SCAN on this structure, and so is taken not to change HSE06's."]}, "run_times": {"this_property": ["HSE06 single point with band energies (6 atoms, 108 k-points, bands at 2 k-points): 65 s on 16 vCPUs (AMD EPYC).", "r²SCAN single point, 2 runs (6 atoms): 6 s (60 k-points) and 18 s (6×6×6 k-mesh) on 4 vCPUs (AMD EPYC).", "r²SCAN single point with band energies, 2 runs (6 atoms, 60 k-points): 9 s (bands at 15 k-points) and 23 s (bands at 117 k-points) on 4 vCPUs (AMD EPYC).", "r²SCAN+SOC single point with band energies (6 atoms, 60 k-points, with a search for the band edges): 95 s on 16 vCPUs (AMD EPYC).", "Together these used 46 vCPU-minutes.", "Of these, the runs added for a study of the band edges with spin–orbit coupling used 29 vCPU-minutes."]}}